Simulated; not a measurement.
{"material": "amorphous SiO₂/largely crystalline HfO₂ with an oxide layer of 50% La and 50% Ra", "family": "dipole layers between amorphous silica and largely crystalline hafnia", "design": {"dopant": "La", "codopant": "Ra", "share": 50}, "added_cations_1e14_per_cm2": {"La": 3.63, "Ra": 3.63}, "method": "Learned potentials made this structure. NEP89 quenched the two films, and PET-MAD relaxed them, and then, with every mass set to 25 u, melted the middle of the stack at 5000 K, held it at 3200 K for 4.5 ps, cooled it to 1400 K in 9 ps and then to 100 K, and relaxed it. r²SCAN at 500 eV (PAW, Γ point, dipole correction) then relaxed it for up to 12 steps, towards 0.12 eV/Å. Atoms tagged 0 stayed where the potentials put them, and those tagged 2 moved as one body. The undoped stacks' and crystalline oxides' values were calculated beforehand in the DFT code, with the same PAW files. A threshold shift is the vacuum step of a blank, which is the same stack with a layer of HfO₂, less this stack's.", "check_against_measurements": "This method missed its check: for six elements, differences between mean shifts were 0.32 V off, where 0.25 was allowed and predicting no change gives 0.44. That supports a large change's direction, and not its size. The other quantities are unchecked. No measured shift was compared for Ra.", "limits": "There is no silicon channel, gate metal or fixed charge, and the layer was put at the interface by hand. The potentials have no explicit long-range electrostatics. PET-MAD's energies favour large dipoles more than r²SCAN's do, so it probably exaggerates differences between layers. The slab's free faces can set its gap. The melt's height is fixed by an assumed volume for each oxide, which the added thickness mostly repeats.", "note": "This is one small glass. Its step scatters from glass to glass by 0.6 to 1.2 V, depending on the layer, so only the mean of many is a prediction. A state's shares are as the DFT code divides it among the atoms, and another division would give other shares.", "zero_of_the_shifts": "The blank only adds HfO₂ to HfO₂, which should shift nothing, yet its vacuum step lies 0.26 ± 0.05 V from that of the stack with no layer, for an unknown cause. So the zero of these shifts is unsure by about that much, and those from the blank were mostly more negative than the measured ones.", "threshold_shift_of_all_cells_V": {"mean": -1.103, "standard_error": 0.084, "cells": 127, "mean_from_the_stack_with_no_layer": -0.842}, "r2SCAN": {"vacuum_step_hafnia_less_silica_eV": -1.689, "slab_gap_eV": 3.176, "highest_filled_state_shares": {"Si": 0.0, "O": 0.95, "Hf": 0.03, "La": 0.02, "Ra": 0.01}, "lowest_empty_state_shares": {"Si": 0.0, "O": 0.48, "Hf": 0.52, "La": 0.0, "Ra": 0.01}, "threshold_shift_V": 0.727, "largest_force_left_eV_per_angstrom": 0.112, "dopants": {"La": {"effective_coordination_number": 5.54, "oxygen_bond_angstrom": 2.424, "share_of_its_oxygens_on_Si": 0.62, "share_of_its_oxygens_on_Hf": 0.46}, "Ra": {"effective_coordination_number": 6.2, "oxygen_bond_angstrom": 2.799, "share_of_its_oxygens_on_Si": 0.11, "share_of_its_oxygens_on_Hf": 0.89}}, "Si_O_Si_bridges": 43, "oxygens_on_one_Si": 10, "O_O_bonds": 0}, "structure_from_the_learned_potentials": {"cell_angstrom": [10.5, 10.5, 30.0], "elements": "Si O Si O O Si Si O Si O O O O Si O Si O O O O Si O Si O O Si Si Si O O O O Si O O Si O O O Si O O O Si O Si O O O O O O O Si Si O O O O O O O Si Si Si O Si O O Si O O Hf Hf Hf Hf Hf O O O Hf Hf O Hf Hf O O O O O O Hf O O O O O O Hf Hf O Hf O O O O O O Hf O O O Hf O Hf O Hf Hf O O O O O Hf O Hf O O O O O Hf Hf O Hf Hf O O O O O O O O O O La O O La O O O O O Ra Ra La O Ra La Ra", "tags": "111100101001000000000101111000010101001010100010101100110001111111110011222122222111221121121212111112121112121222121121221212121221122121112122111111111111111111", "positions_angstrom": [[6.907, 4.737, 9.243], [3.635, 3.832, 11.934], [1.536, 10.174, 11.439], [1.211, 3.839, 11.097], [0.617, 8.298, 5.966], [5.634, 7.336, 8.647], [4.254, 4.72, 10.688], [6.863, 6.361, 9.096], [10.135, 6.974, 11.101], [8.092, 10.269, 8.042], [0.619, 5.64, 6.102], [4.978, 7.881, 10.007], [3.835, 1.949, 5.476], [0.667, 4.243, 6.932], [4.625, 6.351, 7.82], [8.202, 0.136, 6.448], [4.425, 3.103, 7.717], [7.179, 9.641, 5.636], [0.771, 4.534, 8.53], [8.822, 2.155, 8.676], [4.677, 1.736, 8.556], [5.481, 4.189, 9.803], [8.435, 2.931, 7.31], [1.587, 9.03, 10.288], [7.702, 4.414, 13.197], [2.767, 8.563, 13.43], [4.445, 0.992, 11.409], [1.352, 7.004, 6.562], [7.817, 1.752, 6.325], [5.42, 7.312, 5.474], [9.778, 3.491, 6.61], [9.486, 5.557, 11.734], [3.579, 0.453, 6.119], [1.774, 2.195, 13.139], [2.006, 3.444, 6.499], [4.92, 7.535, 11.599], [9.753, 10.49, 5.967], [1.272, 7.04, 8.195], [6.072, 7.948, 12.609], [5.799, 8.831, 6.041], [5.516, 10.322, 11.326], [2.869, 7.014, 6.013], [2.957, 0.371, 11.576], [7.788, 0.97, 9.091], [6.238, 1.427, 8.88], [0.658, 9.84, 6.464], [7.876, 4.217, 10.405], [2.009, 0.063, 5.909], [3.062, 5.073, 9.687], [0.725, 9.852, 8.073], [8.176, 0.667, 10.646], [8.991, 0.251, 13.126], [3.978, 0.544, 7.697], [3.627, 3.347, 6.322], [2.055, 3.58, 12.462], [9.83, 7.87, 9.738], [5.976, 8.555, 7.634], [4.214, 4.76, 5.723], [7.401, 4.099, 7.833], [1.487, 9.59, 13.008], [1.074, 6.329, 10.672], [4.124, 1.889, 10.066], [8.565, 4.188, 11.859], [1.47, 4.949, 9.926], [9.314, 1.098, 11.752], [4.928, 5.869, 11.636], [0.729, 8.448, 9.034], [10.134, 7.857, 12.421], [4.566, 9.791, 5.558], [4.319, 6.324, 6.218], [0.267, 0.628, 11.2], [3.416, 7.926, 12.101], [6.718, 4.441, 22.994], [9.306, 2.688, 24.092], [4.056, 9.69, 24.085], [2.763, 4.477, 15.621], [9.308, 9.687, 24.09], [8.159, 0.941, 24.518], [5.309, 6.188, 22.509], [2.588, 6.19, 22.705], [1.472, 4.441, 22.996], [5.548, 6.139, 20.314], [5.563, 6.25, 18.405], [7.267, 2.572, 19.632], [9.305, 6.186, 24.092], [5.35, 4.443, 24.469], [9.469, 6.51, 19.499], [4.43, 5.598, 15.073], [0.099, 7.942, 24.458], [6.629, 7.848, 20.886], [7.308, 1.95, 17.814], [1.472, 7.941, 22.989], [4.436, 3.091, 15.706], [8.158, 4.441, 24.52], [3.404, 0.947, 17.049], [0.099, 4.436, 24.466], [1.129, 0.052, 15.661], [1.343, 0.833, 20.957], [10.075, 9.77, 14.67], [5.159, 1.839, 17.193], [1.941, 5.818, 16.697], [6.721, 7.935, 22.99], [8.894, 10.459, 16.028], [2.585, 2.692, 22.709], [4.147, 0.666, 20.536], [6.596, 8.51, 16.055], [4.218, 8.43, 19.869], [0.061, 2.683, 22.51], [3.928, 2.726, 20.545], [7.84, 6.186, 22.698], [1.537, 8.137, 20.89], [5.306, 2.698, 22.509], [6.722, 0.94, 22.991], [2.585, 9.691, 22.697], [2.681, 9.716, 20.285], [5.348, 0.942, 24.457], [1.435, 1.122, 17.337], [5.854, 9.68, 20.02], [8.159, 7.933, 24.518], [0.741, 4.508, 20.891], [7.834, 2.692, 22.704], [2.909, 7.944, 24.516], [1.757, 9.871, 18.578], [4.056, 2.692, 24.095], [1.72, 2.844, 16.268], [1.47, 0.94, 22.991], [5.487, 0.031, 18.233], [2.908, 0.939, 24.516], [5.292, 2.874, 19.112], [0.058, 9.692, 22.505], [5.349, 7.941, 24.461], [9.266, 5.292, 20.884], [7.165, 10.147, 16.953], [2.908, 4.444, 24.526], [4.057, 6.191, 24.094], [0.499, 2.52, 20.227], [5.308, 9.686, 22.502], [7.503, 9.163, 18.733], [6.968, 0.934, 20.741], [7.025, 4.696, 20.746], [0.064, 6.186, 22.512], [3.922, 9.424, 14.187], [0.099, 0.935, 24.464], [7.832, 9.688, 22.708], [9.102, 3.452, 19.975], [10.431, 1.494, 18.655], [6.414, 10.026, 13.381], [2.308, 2.842, 19.409], [2.059, 7.547, 14.424], [5.49, 4.22, 13.712], [4.058, 4.768, 20.62], [4.878, 1.73, 12.838], [5.942, 0.772, 15.663], [9.672, 7.939, 15.238], [9.273, 2.715, 11.987], [2.065, 6.043, 19.263], [7.805, 6.56, 17.228], [0.152, 6.338, 14.074], [1.918, 4.665, 13.714], [3.989, 7.95, 16.505], [3.163, 1.145, 14.554], [9.747, 9.405, 19.966]]}, "structure_after_r2SCAN": {"cell_angstrom": [10.5, 10.5, 30.0], "elements": "Si O Si O O Si Si O Si O O O O Si O Si O O O O Si O Si O O Si Si Si O O O O Si O O Si O O O Si O O O Si O Si O O O O O O O Si Si O O O O O O O Si Si Si O Si O O Si O O Hf Hf Hf Hf Hf O O O Hf Hf O Hf Hf O O O O O O Hf O O O O O O Hf Hf O Hf O O O O O O Hf O O O Hf O Hf O Hf Hf O O O O O Hf O Hf O O O O O Hf Hf O Hf Hf O O O O O O O O O O La O O La O O O O O Ra Ra La O Ra La Ra", "tags": "111100101001000000000101111000010101001010100010101100110001111111110011222122222111221121121212111112121112121222121121221212121221122121112122111111111111111111", "positions_angstrom": [[6.907, 4.737, 9.244], [3.583, 3.797, 11.858], [1.545, 10.172, 11.375], [1.168, 3.811, 10.988], [0.617, 8.298, 5.966], [5.634, 7.336, 8.647], [4.238, 4.69, 10.638], [6.863, 6.361, 9.096], [10.143, 6.975, 11.176], [8.092, 10.269, 8.042], [0.619, 5.64, 6.102], [4.944, 7.862, 9.986], [3.835, 1.949, 5.476], [0.667, 4.243, 6.932], [4.625, 6.351, 7.82], [8.202, 0.136, 6.448], [4.425, 3.103, 7.717], [7.179, 9.641, 5.636], [0.771, 4.534, 8.53], [8.822, 2.155, 8.676], [4.677, 1.736, 8.556], [5.478, 4.161, 9.77], [8.435, 2.931, 7.31], [1.644, 9.014, 10.248], [7.683, 4.338, 13.183], [2.724, 8.483, 13.352], [4.456, 0.966, 11.357], [1.352, 7.004, 6.562], [7.817, 1.752, 6.325], [5.42, 7.312, 5.474], [9.778, 3.491, 6.61], [9.48, 5.548, 11.769], [3.579, 0.453, 6.119], [1.684, 2.139, 12.986], [2.006, 3.444, 6.499], [4.904, 7.466, 11.566], [9.753, 10.49, 5.967], [1.272, 7.04, 8.195], [6.077, 7.897, 12.532], [5.799, 8.831, 6.041], [5.52, 10.307, 11.237], [2.869, 7.014, 6.013], [2.969, 0.351, 11.54], [7.788, 0.97, 9.091], [6.238, 1.427, 8.88], [0.658, 9.84, 6.464], [7.882, 4.228, 10.4], [2.009, 0.063, 5.909], [3.056, 5.1, 9.653], [0.725, 9.852, 8.073], [8.162, 0.661, 10.629], [8.988, 0.206, 13.039], [3.978, 0.544, 7.697], [3.627, 3.347, 6.322], [1.994, 3.528, 12.341], [9.849, 7.885, 9.805], [5.976, 8.555, 7.634], [4.214, 4.76, 5.723], [7.401, 4.099, 7.833], [1.484, 9.552, 12.915], [1.071, 6.332, 10.699], [4.097, 1.894, 10.045], [8.57, 4.17, 11.853], [1.464, 4.981, 9.904], [9.323, 1.079, 11.704], [4.942, 5.806, 11.592], [0.728, 8.44, 9.042], [10.113, 7.835, 12.516], [4.566, 9.791, 5.558], [4.319, 6.324, 6.218], [0.258, 0.594, 11.107], [3.385, 7.806, 12.054], [6.444, 4.287, 22.722], [9.032, 2.534, 23.821], [3.781, 9.536, 23.814], [2.629, 4.352, 15.452], [9.034, 9.534, 23.818], [7.885, 0.788, 24.246], [5.035, 6.035, 22.238], [2.313, 6.036, 22.433], [1.198, 4.287, 22.725], [5.266, 6.023, 20.016], [5.359, 6.129, 18.13], [7.017, 2.444, 19.483], [9.031, 6.033, 23.82], [5.075, 4.29, 24.197], [9.27, 6.309, 19.233], [4.286, 5.464, 14.973], [-0.175, 7.789, 24.187], [6.398, 7.686, 20.626], [7.124, 1.775, 17.697], [1.198, 7.787, 22.717], [4.277, 2.971, 15.57], [7.883, 4.287, 24.249], [3.25, 0.786, 16.828], [-0.176, 4.282, 24.195], [1.039, -0.077, 15.476], [1.106, 0.688, 20.691], [10.019, 9.611, 14.513], [4.971, 1.705, 17.01], [1.544, 5.629, 16.384], [6.447, 7.782, 22.719], [8.828, 10.434, 15.806], [2.31, 2.539, 22.437], [3.913, 0.533, 20.268], [6.511, 8.62, 15.69], [4.016, 8.243, 19.606], [-0.214, 2.529, 22.239], [3.649, 2.595, 20.278], [7.565, 6.033, 22.427], [1.311, 7.986, 20.643], [5.032, 2.545, 22.237], [6.448, 0.787, 22.719], [2.31, 9.538, 22.425], [2.492, 9.547, 20.05], [5.074, 0.788, 24.186], [1.278, 1.004, 17.127], [5.686, 9.515, 19.725], [7.884, 7.78, 24.246], [0.502, 4.346, 20.629], [7.56, 2.539, 22.432], [2.634, 7.791, 24.244], [1.604, 9.719, 18.341], [3.781, 2.538, 23.823], [1.586, 2.682, 16.032], [1.195, 0.787, 22.719], [5.292, -0.173, 17.958], [2.634, 0.785, 24.244], [5.06, 2.73, 18.9], [-0.217, 9.538, 22.233], [5.075, 7.787, 24.19], [9.021, 5.129, 20.625], [7.105, 10.147, 16.738], [2.634, 4.29, 24.254], [3.783, 6.037, 23.823], [0.26, 2.361, 19.941], [5.034, 9.533, 22.23], [7.322, 9.015, 18.461], [6.732, 0.75, 20.51], [6.759, 4.545, 20.495], [-0.21, 6.032, 22.24], [3.89, 9.341, 14.086], [-0.176, 0.782, 24.193], [7.557, 9.534, 22.437], [8.858, 3.276, 19.756], [10.204, 1.336, 18.385], [6.399, 9.962, 13.343], [2.06, 2.665, 19.091], [1.975, 7.524, 14.37], [5.441, 4.097, 13.648], [3.784, 4.629, 20.332], [4.862, 1.718, 12.772], [5.883, 0.79, 15.482], [9.586, 7.854, 15.306], [9.29, 2.696, 11.944], [1.761, 5.943, 18.991], [7.636, 6.619, 16.915], [0.099, 6.221, 14.216], [1.819, 4.6, 13.582], [3.874, 7.986, 16.469], [3.041, 1.027, 14.375], [9.581, 9.251, 19.662]]}, "run_times": ["melt and quench of 2 cells with the learned potential PET-MAD, 64 runs (162 atoms): 2,928 to 5,736 s each on 4 vCPUs (AMD EPYC, Intel Xeon).", "r²SCAN relaxation, 128 runs (162 atoms): 255 to 2,929 s each on 16 vCPUs (AMD EPYC, Intel Xeon).", "HSE06 single point, 4 runs (162 atoms): 498 to 577 s each on 16 vCPUs (AMD EPYC)."]}